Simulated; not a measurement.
{"formula": "Sr2Ca2Bi2Cu3O10", "space_group": "I4/mmm", "property": "altermagnetism and spin splitting", "method": {"name": "r²SCAN+U (U = 3 eV on Cu)", "program": "dft", "known_error": "Its classing of a given order agreed with a second analysis for all 137 antiferromagnets in our tests, so it is as sure as the calculated order and structure."}, "notes": ["These values belong to the calculated collinear order, which may well not be the real one, and another order would have others.", "The values leave out spin–orbit coupling.", "The remaining notes are on the crystal's structure and ground state.", "r²SCAN+U can choose the wrong magnetic order, or give one to a crystal that really has none."], "caution": "The crystal's structure or ground state is in some doubt; see the notes after the results.", "values": {"is_altermagnet": false, "largest_spin_moment_within_a_sphere_μB": 0.52}, "structure": {"cell": {"a": 3.762, "c": 37.521}, "sites": [["Sr", "4e", 0, 0, 0.3684], ["Ca", "4e", 0, 0, 0.4574], ["Bi", "4e", 0, 0, 0.2072], ["Cu", "2a", 0, 0, 0], ["Cu", "4e", 0, 0, 0.0836], ["O", "4c", 0, 0.5, 0], ["O", "4e", 0, 0, 0.1535], ["O", "4e", 0, 0, 0.2944], ["O", "8g", 0, 0.5, 0.0845]], "relaxed_in": "r²SCAN+U (U = 3 eV on Cu)", "starting_structure": "a calculated one from the Materials Project"}, "ground_state": {"method": "r²SCAN+U", "program": "dft", "energy_above_hull_meV_per_atom": 92, "magnetic_order": "antiferromagnetic"}, "notes_on_the_results": {"notes": ["In the calculated order, spins are opposed in all of the Cu1–Cu2 pairs at 3.14 Å and in all of the Cu1–Cu1 pairs at 3.76 Å. An element's sites are numbered as they come in the structure. The real crystal's pattern can be another.", "It isn't an altermagnet, since a translation takes one spin's atoms to the other's, which makes the two spins' bands the same at every k-point. None of the orders that were searched is one.", "The remaining notes are on the crystal's structure and ground state.", "The crystal comes out as a metal with its U, which suits insulators: a U favours moments, and an order of charges or orbitals that would open a gap can be missed."]}}